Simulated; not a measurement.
{"subject": "Diffusion of one Ge adatom on monolayer h-BN", "series": ["Adatoms on monolayer h-BN, in which the adatom changes", "Ge adatoms on free-standing monolayers, in which the monolayer changes"], "substrate": "The cell has B₂₅N₂₅ and one adatom, in 12.50 × 12.50 Å at 60°, and is 15.5 Å high. The sheet is free-standing, with no atom held, and its unstrained r²SCAN+rVV10 lattice constant is 2.499 Å. The clean slab was relaxed in each semilocal method, also from one random shake, which found nothing lower by over 0.02 eV.", "method": {"r²SCAN+rVV10": "Plane-wave PAW in the DFT code, with a cutoff of 510 eV (the middle of a smooth one), 2 × 2 k-points centred on Γ, Gaussian smearing of 0.01 eV extrapolated to zero, and a dipole correction. Spin is collinear, with a free moment. Each site and saddle is converged to 0.03 eV/Å on DFT's own forces, and each saddle's DFT curvature along its path is negative or nearly zero, unless a doubt says otherwise. Forces had an SCF tolerance of 1e-6 eV an atom, which is looser than the default. Each energy had the default, and the program's search for lower electronic states.", "rev-vdW-DF2": "Converged in the same way at its own lattice constant (+0.4%), with a cutoff of 510 eV. Its points began at r²SCAN+rVV10's, and it had no search of its own for other sites or paths.", "PBEsol": "Converged in the same way at its own lattice constant (+0.2%), with a cutoff of 510 eV. r²SCAN+rVV10's points didn't give its barriers, so it had a search of its own, from those paths.", "HSE06+D3(BJ)": "Single points on r²SCAN+rVV10's structures, at 510 eV, with the search for lower electronic states. D3 has its published weights, under which its coefficients can jump along a path, so the barriers are HSE06's without it. Only each route's highest saddle was repeated.", "search": "The learned potential PET-MAD-S v1.6.0 and then PET-OMat-S v1.0.0, corrected to this case's 46 r²SCAN+rVV10 points, proposed the structures. From 6 unlike places it found 2 sites and traced 2 paths between sites. Exchange with the surface's atoms isn't covered. Every energy here is DFT's, but which sites a saddle joins, and the stability of each point in other directions, rest on that corrected potential.", "left_out": "The energies have no zero-point or thermal part, and no spin–orbit coupling. The cell is neutral, and the surface has no defects but those named."}, "known_errors": ["Against 87 measured barriers on flat faces, mostly of metals, r²SCAN+rVV10's median error is 26% (0.08 eV), more often too high than too low, which misses our mark of 20%. Between cases that share an adatom or a substrate and differ by over 0.1 eV, it has the right order in 169 of 186 pairs, with a mean error of 47% of the mean difference. The measurements have errors too, and those of different laboratories sometimes differ severalfold. Only 9 of them aren't on metals (Ge(001), Si(001), TiO2(110), graphene), and there the median error is 31% (0.09 eV), or 26% in PBEsol.", "Against 26 measured adsorption energies of metal atoms, nearly all on metals, r²SCAN+rVV10's median error is 26% (0.53 eV; always guessing the measured median gives 15%), and it binds too strongly in 21. That misses our mark of 10%.", "A harder search from other starts, begun on another potential, was made for 10 random cases of this sort. It changed 1 of 8 barriers by over 0.03 eV (+0.03 eV), and 1 more had a value in only one of the searches. Rearranged structures are only met by chance, and it met one over 0.1 eV below the usual search's lowest in none of those cases. In one its lowest site was 0.4 eV (15%) higher.", "In 5 random cases on sheets, a wider cell changed barriers by a mean of 0.01 eV (2% of their mean size) and at most 0.02 eV, and adsorption energies by a mean of 0.03 eV (1% of their mean size) and at most 0.08 eV. In 1 case the larger cell gave no barrier."], "meanings": "An adsorption energy is from the clean slab and the free atom, and is negative where the atom binds. A barrier for hopping is the highest saddle on the lowest route that was found from the adatom's lowest site to a copy of it, less that site's energy. A structure counts as rearranged, and not as a site, if an atom of the slab has left its place, or if the adatom lies over 2 Å below where it would touch the slab from above (by covalent radii).", "doubts": ["Some of these results are doubtful; see the notes after them."], "energies_eV": {"barrier for hopping, in the easiest direction": {"r²SCAN+rVV10": 0.342, "rev-vdW-DF2": 0.32, "PBEsol": 0.432, "HSE06": 0.284}, "adsorption energy": {"r²SCAN+rVV10": -0.662, "rev-vdW-DF2": -0.641, "PBEsol": -0.689, "HSE06+D3(BJ)": -0.663}}, "agreement_between_methods": ["The barrier for hopping spans 0.148 eV among these 4 methods, or 43% of their mean size.", "The adsorption energy spans 0.048 eV among these 4 methods, or 7% of their mean size.", "They agree on the sign of each energy that more than one of them gives."], "rates_per_second": {"about": "At 25, 100, 250 and 400 °C, for crossing one copy of that saddle from the site that its barrier counts from, by transition-state theory with no tunnelling or recrossing. Every method takes r²SCAN+rVV10's prefactors, which treat the adatom alone, on a held slab, as a quantum harmonic oscillator. The prefactors haven't been checked against measurements, and an error of 0.1 eV in a barrier changes a rate 49-fold at 25 °C and 5.6-fold at 400 °C.", "hopping, in the easiest direction": {"prefactor": "5.7e12, 5.6e12, 5.6e12, 5.6e12 (from vibrations of 1.6, 1.6 and 3.3 THz at the site, and 0.8 and 1.9 THz across the saddle)", "r²SCAN+rVV10": "9.4e6, 1.4e8, 2.9e9, 1.5e10", "rev-vdW-DF2": "2.2e7, 2.7e8, 4.7e9, 2.3e10", "PBEsol": "2.8e5, 8.3e6, 3.9e8, 3.3e9", "HSE06": "9.0e7, 8.2e8, 1.0e10, 4.2e10", "fastest_over_slowest": "3.2e2, 1.0e2, 27, 13"}}, "routes_in_r²SCAN+rVV10": {"barrier for hopping, in the easiest direction": "Routes of this height span the whole plane. On the corrected potential one of them has 1 move, of 2.5 Å, and advances by (1.2, 2.2) Å."}, "sites_and_saddles_in_r²SCAN+rVV10": {"lowest site": {"place": "the site above N", "nearest_neighbours_A": "1 N at 2.34, 2 B at 2.85, 1 B at 2.86", "height_over_the_clean_slab's_outermost_atom_A": 2.54, "most_displaced_atom_of_the_slab": "N, by 0.20 Å", "adatom's_Bader_charge_e": 0.02, "adatom's_Hirshfeld_moment_muB": 1.59, "cell's_moment_muB": 2.0, "highest_filled_and_lowest_empty_level_at_the_sampled_k_points_from_the_vacuum_eV": {"r²SCAN+rVV10": [-4.3, -2.26], "HSE06+D3(BJ)": [-4.55, -2.09]}, "atoms_around_the_adatom_A": "Ge 0.00 0.00 0.00; N 0.01 0.01 -2.34; B -1.26 -0.73 -2.45; B 1.28 -0.73 -2.45; B 0.01 1.47 -2.45; N -1.24 -2.16 -2.53; N -2.49 0.01 -2.53; N 1.26 -2.16 -2.53; N 2.51 0.01 -2.52; N -1.24 2.17 -2.53; N 1.26 2.17 -2.52; B 0.01 -2.88 -2.53; B -2.49 1.45 -2.54; B 2.51 1.45 -2.53"}, "saddle of the hop": {"energy_over_the_lowest_site_eV": 0.342, "place": "0.7 Å from a hexagon's centre", "nearest_neighbours_A": "1 B at 2.98, 2 N at 3.10, 2 B at 3.41", "height_over_the_clean_slab's_outermost_atom_A": 2.84, "most_displaced_atom_of_the_slab": "N, by 0.05 Å", "adatom's_Bader_charge_e": 0.0, "adatom's_Hirshfeld_moment_muB": 1.78, "cell's_moment_muB": 2.0, "highest_filled_and_lowest_empty_level_at_the_sampled_k_points_from_the_vacuum_eV": {"r²SCAN+rVV10": [-4.31, -3.45], "HSE06+D3(BJ)": [-4.58, -3.08]}, "adatom's_rough_share_of_the_motion_along_the_path": 0.72, "atoms_around_the_adatom_A": "Ge 0.00 0.00 0.00; B 0.69 0.40 -2.87; N 0.68 -1.05 -2.84; N -0.57 1.11 -2.84; B -0.57 -1.77 -2.85; B -1.82 0.39 -2.85; N -1.82 -1.05 -2.88; N 1.93 1.12 -2.90; B 1.93 -1.77 -2.83; B -0.57 2.56 -2.83"}}, "in_the_other_searches": {"PBEsol": {"lowest site": {"place": "the site above N", "nearest_neighbours_A": "1 N at 2.27, 3 B at 2.77", "size_of_the_adatom's_moment_muB": 1.49}, "saddle of the easiest hop": {"place": "0.6 Å from a hexagon's centre", "nearest_neighbours_A": "1 B at 2.84, 2 N at 2.97, 2 B at 3.28", "size_of_the_adatom's_moment_muB": 1.72}}}, "clean_surface": {"band_edges_on_a_Γ_centred_3x3_mesh_from_the_vacuum_eV": {"r²SCAN+rVV10": [-6.04, -0.84], "HSE06+D3(BJ)": [-6.57, -0.9]}, "the_same_at_the_k_points_of_the_adatom's_runs,_which_can_miss_the_edges": {"r²SCAN+rVV10": [-6.23, -0.84], "HSE06+D3(BJ)": [-6.77, -0.9]}}, "free_atom": {"moment_muB": {"r²SCAN+rVV10": 2.0, "rev-vdW-DF2": 2.0, "PBEsol": 2.0, "HSE06+D3(BJ)": 2.0}}, "notes_on_the_results": {"doubts": ["The search in PBEsol ended with a site or path that DFT hadn't converged and that might change a barrier."]}, "run_times": ["r²SCAN+rVV10 scan of a sheet's lattice constant in the DFT code (2 atoms): 7 s on 8 vCPUs (AMD EPYC).", "r²SCAN+rVV10 relaxation of a clean slab (50 atoms): 38 s on 16 vCPUs (AMD EPYC).", "search for sites and paths on the learned potential PET-MAD-S v1.6.0 (51 atoms): 44 s on 8 vCPUs (Intel Xeon).", "r²SCAN+rVV10 single points that steer the search in the DFT code, 6 runs (51 atoms): 10 to 25 s each on one H100.", "search for sites and paths on the learned potential PET-OMat-S v1.0.0, corrected to the DFT points so far, 8 runs (51 atoms): 64 to 177 s each on 8 vCPUs (AMD EPYC, Intel Xeon).", "r²SCAN+rVV10 points that settle a minimum, and its search for lower states, in the DFT code (51 atoms): 33 s on one H100.", "r²SCAN+rVV10 points that settle a saddle, and its search for lower states, in the DFT code, 4 runs (51 atoms): 40 to 138 s each on one H100.", "r²SCAN+rVV10 single point of a clean slab, with the search for lower states, in the DFT code (50 atoms): 35 s on 16 vCPUs (AMD EPYC).", "r²SCAN+rVV10 states of a free atom in the DFT code (1 atoms): 141 s on 8 vCPUs (AMD EPYC).", "r²SCAN+rVV10 single point of a clean slab, for its band edges, in the DFT code (50 atoms): 6 s on one H200.", "r²SCAN+rVV10 single points for the adatom's vibrations in the DFT code, 2 runs (51 atoms): 17 to 20 s each on one H100.", "rev-vdW-DF2 scan of a sheet's lattice constant in the DFT code (2 atoms): 8 s on 8 vCPUs (AMD EPYC).", "rev-vdW-DF2 relaxation of a clean slab, 2 runs (50 atoms): 7 to 60 s each on 16 vCPUs (AMD EPYC).", "rev-vdW-DF2 single point of a clean slab, with the search for lower states, in the DFT code (50 atoms): 23 s on 16 vCPUs (AMD EPYC).", "rev-vdW-DF2 states of a free atom in the DFT code (1 atoms): 90 s on 8 vCPUs (AMD EPYC).", "rev-vdW-DF2 points that settle a minimum, and its search for lower states, in the DFT code (51 atoms): 33 s on one H100.", "rev-vdW-DF2 points that settle a saddle, and its search for lower states, in the DFT code (51 atoms): 98 s on one H100.", "PBEsol scan of a sheet's lattice constant in the DFT code (2 atoms): 7 s on 8 vCPUs (AMD EPYC).", "PBEsol relaxation of a clean slab, 2 runs (50 atoms): 7 to 28 s each on 16 vCPUs (AMD EPYC).", "PBEsol single point of a clean slab, with the search for lower states, in the DFT code (50 atoms): 20 s on 16 vCPUs (AMD EPYC).", "PBEsol states of a free atom in the DFT code (1 atoms): 46 s on 8 vCPUs (AMD EPYC).", "PBEsol points that settle a minimum, and its search for lower states, in the DFT code (51 atoms): 21 s on one H100.", "PBEsol points that settle a saddle, and its search for lower states, in the DFT code, 3 runs (51 atoms): 38 to 91 s each on one H100.", "PBEsol single points that steer the search in the DFT code (51 atoms): 16 s on one H100.", "HSE06+D3(BJ) single point of a clean slab, with the search for lower states, in the DFT code (50 atoms): 27 s on one H200.", "HSE06+D3(BJ) states of a free atom in the DFT code (1 atoms): 131 s on 8 vCPUs (Intel Xeon).", "HSE06+D3(BJ) single point of a clean slab, for its band edges, in the DFT code (50 atoms): 14 s on one H200.", "HSE06+D3(BJ) single points, with the search for lower states, in the DFT code (51 atoms): 44 s on one H100."]}